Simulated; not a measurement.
{"series": "Capture at the levels of Sr_Hf–Zr_Hf in monoclinic HfO₂", "what_changes": "the charge", "about": "These values are gathered from the members' own records, and the series may have further members that aren't given here. A pair of members is compared in the methods that have both. The methods disagree on it if two put it in opposite orders, each by more than any stated margin, and it's otherwise too close to tell if one is within that margin. Signs are counted likewise. A percentage is null where the mean size is within the margin. Agreement between methods doesn't show that they're right.", "quantities": [{"quantity": "the level above the valence band, in eV", "methods_and_checks": ["DFT, in supercells of 120 to 224 sites, with the screened hybrid HSE06, r²SCAN with 1/ε∞ of exact exchange (DD-r²SCAN), the middle-range hybrid HISS and plain r²SCAN. Each has its own band edges and its own curves, along the line between the two charges' minima. A small v is a vacancy. HSE06's levels passed their lab check, missing 55 measured ones, mostly in Si, Ge and GaN, by 0.13 eV on average (10% of the gap), while HISS's and r²SCAN's failed it. HSE06's differences within a host missed by 0.14 eV, nearly their own mean size, its only three in oxides were about 0.4 eV too shallow, and no gate oxide or silicon nitride was checked."], "members": [{"member": "(+2/+1)", "note": "Its own record has further notes."}, {"member": "(0/-1)", "note": "-1 is never the stable charge. Its own record has further notes. Its 0 is a form that was reached from a neighbouring charge, 0.32 eV (6% of the gap) under the search's, and other members may have such a form uncounted."}, {"member": "(-1/-2)", "note": "-1 is never the stable charge.", "HSE06": 1.11, "DD-r²SCAN": 1.56, "HISS": 1.57, "r²SCAN": 0.45}]}, {"quantity": "the mean of the two charges' relaxation energies, in eV"}, {"quantity": "the classical barrier to capturing an electron, in eV, where the level is in the gap and the curves give one under 2.5", "methods_and_checks": ["DFT, in supercells of 120 to 224 sites, with the screened hybrid HSE06, r²SCAN with 1/ε∞ of exact exchange (DD-r²SCAN), the middle-range hybrid HISS and plain r²SCAN. Each has its own band edges and its own curves, along the line between the two charges' minima. A small v is a vacancy. These missed their lab check: half of 16 in HSE06 were 0.12 to 2.3 eV where the measured activation energy is under 0.09, so a high one doesn't show that the real capture is slow."], "members": [{"member": "(+2/+1)", "note": "Its own record has further notes. HSE06's is over 2.5."}, {"member": "(0/-1)", "note": "-1 is never the stable charge. Its own record has further notes. Its 0 is a form that was reached from a neighbouring charge, 0.32 eV (6% of the gap) under the search's, and other members may have such a form uncounted. HSE06's, DD-r²SCAN's and r²SCAN's rest on an extended curve.", "HISS": 0.0}, {"member": "(-1/-2)", "note": "-1 is never the stable charge."}]}, {"quantity": "the classical barrier to capturing a hole, in eV, where the level is in the gap and the curves give one under 2.5", "methods_and_checks": ["DFT, in supercells of 120 to 224 sites, with the screened hybrid HSE06, r²SCAN with 1/ε∞ of exact exchange (DD-r²SCAN), the middle-range hybrid HISS and plain r²SCAN. Each has its own band edges and its own curves, along the line between the two charges' minima. A small v is a vacancy. These missed their lab check: half of 16 in HSE06 were 0.12 to 2.3 eV where the measured activation energy is under 0.09, so a high one doesn't show that the real capture is slow."], "members": [{"member": "(+2/+1)", "note": "Its own record has further notes. HSE06's, DD-r²SCAN's and HISS's rest on an extended curve."}, {"member": "(0/-1)", "note": "-1 is never the stable charge. Its own record has further notes. Its 0 is a form that was reached from a neighbouring charge, 0.32 eV (6% of the gap) under the search's, and other members may have such a form uncounted. r²SCAN's rests on an extended curve."}, {"member": "(-1/-2)", "note": "-1 is never the stable charge. HSE06's, DD-r²SCAN's, HISS's and r²SCAN's rest on an extended curve.", "HISS": 0.0, "r²SCAN": 0.07}]}]}